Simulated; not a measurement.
{"formula": "LaIr2Al5", "space_group": "Immm", "property": "plasma frequency and Fermi velocity", "method": {"name": "r²SCAN", "program": "The DFT code and BoltzTraP2 26.3.1", "known_error": "In our tests on 28 metals, its plasma frequencies missed the measured ones by 13% in the median and were mostly too high, most of all in the magnets Fe and FeSn, at 1.7 and 2.6 times the measured."}, "notes": ["BoltzTraP2 interpolated the bands from 645 irreducible k-points. The sums over the Fermi surface are at 300 K, without spin–orbit coupling. The plasma frequency is Drude's, unscreened. All electrons are taken to have one mean free path λ, which isn't calculated. Correlations that make electrons heavier are left out."], "values": {"plasma_frequency_eV": 4.78, "rms_fermi_velocity_1e5_m_per_s": 6.22, "resistivity_times_mean_free_path_1e-16_ohm_m2": 14.2, "lowest_plasma_frequency_eV": 3.79, "highest_plasma_frequency_eV": 5.46, "resistivity_times_mean_free_path_along_best_axis_1e-16_ohm_m2": 10.8, "resistivity_times_mean_free_path_along_worst_axis_1e-16_ohm_m2": 21.5}, "structure": {"cell": {"a": 4.094, "b": 7.296, "c": 9.926}, "sites": [["La", "2a", 0, 0, 0], ["Ir", "4j", 0.5, 0, 0.2613], ["Al", "2d", 0.5, 0, 0.5], ["Al", "8l", 0, 0.1878, 0.339]], "relaxed_in": "r²SCAN", "starting_structure": "a calculated one from the Open Quantum Materials Database"}, "ground_state": {"method": "r²SCAN", "program": "dft", "energy_above_hull_meV_per_atom": 45, "magnetic_order": "none"}, "notes_on_the_results": {"notes": ["The plasma frequency is 5.46 eV along a, 4.93 along c and 3.79 along b, with a root mean square of 4.78. On their own k-mesh, these sums have 0.42 states per eV and atom at the Fermi level.", "The resistivity times λ is 10.8 × 10⁻¹⁶ Ω m² along a, 14.0 along c and 21.5 along b, with a harmonic mean of 14.2."]}, "run_times": {"this_property": ["r²SCAN single point with band energies (8 atoms, 288 k-points, bands at 98 k-points): 11 s on 4 vCPUs (AMD EPYC).", "r²SCAN single point with band energies, 4 runs (8 atoms, 288 k-points): from 8 s (bands at 244 k-points) to 12 s (bands at 645 k-points) on 16 vCPUs (AMD EPYC), summing to 41 s.", "BoltzTraP2, band interpolation and Boltzmann transport, 3 runs (8 atoms, 6 bands): from 7 s (98 irreducible k-points) to 8 s (645 irreducible k-points) on 4 vCPUs (Intel Xeon), summing to 22 s.", "Together these used 13 vCPU-minutes."]}}